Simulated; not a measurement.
{"formula": "Y2Ag3Ga", "space_group": "Pmm2", "property": "electric field gradients and quadrupole couplings", "method": {"name": "r²SCAN", "program": "dft", "known_error": "In our tests on 74 crystals, 83 quadrupole couplings of various elements lay typically 10% from the measured ones, and within 25% four times in five, though small ones can be far off."}, "notes": ["The gradients are for atoms at rest. Vzz is the tensor's principal value of largest size. A coupling is the size of eQVzz/h, for the isotope's tabulated quadrupole moment Q (Stone, IAEA, INDC(NDS)-0833, 2021). A site's number counts its element's sites in the structure's order."], "caution": "Some of these results are doubtful; see the notes after them.", "values": {"sites": {"Y1": {"Vzz_1e21_V_per_m2": -1.62, "asymmetry": 0.1}, "Y2": {"Vzz_1e21_V_per_m2": -0.8, "asymmetry": 0.8}, "Ag1": {"Vzz_1e21_V_per_m2": 17.1, "asymmetry": 0.01}, "Ag2": {"Vzz_1e21_V_per_m2": 13.5, "asymmetry": 0.53}, "Ag3": {"Vzz_1e21_V_per_m2": 13.7, "asymmetry": 0.45}, "Ga": {"Vzz_1e21_V_per_m2": 10.2, "asymmetry": 0.18, "Vzz_axis": "along a", "isotope": "69Ga", "quadrupole_coupling_size_MHz": 42.4, "highest_NQR_line_MHz": 21.3}}}, "structure": {"cell": {"a": 3.464, "b": 4.574, "c": 8.158}, "sites": [["Y", "1a", 0, 0, 0], ["Y", "1b", 0, 0.5, 0.4977], ["Ag", "1c", 0.5, 0, 0.3241], ["Ag", "1c", 0.5, 0, 0.6609], ["Ag", "1d", 0.5, 0.5, 0.843], ["Ga", "1d", 0.5, 0.5, 0.1679]], "relaxed_in": "r²SCAN", "starting_structure": "a guess, made by putting other elements into a known structure and scaling its cell"}, "ground_state": {"method": "r²SCAN", "program": "dft", "energy_above_hull_meV_per_atom": 48, "magnetic_order": "none"}, "notes_on_the_results": {"notes": ["By Löwdin's projections, Ga's p orbital along the axis of Vzz holds 0.73 electrons, and the two across it 1.02 each on average. These counts move charge from anions to cations, so they compare only between sites with like neighbours, and to about 0.03 electron. In our tests such counts followed large changes of a gradient, but not always those of about 10%.", "At Y1, Y2, Ag1, Ag2 and Ag3, a coarser mesh of k-points may change the gradient by up to a quarter, or by 0.04 × 10²¹ V/m² where it is small.", "Where the asymmetry is near 1, Vzz's sign and axis say little."]}, "run_times": {"this_property": ["r²SCAN single point with electric field gradients (6 atoms, 3,094 k-points): 30 s on 16 vCPUs (AMD EPYC).", "r²SCAN single point with electric field gradients (6 atoms, 1,452 k-points): 67 s on 4 vCPUs (AMD EPYC).", "r²SCAN single point (6 atoms, 720 k-points): 51 s on 4 vCPUs (AMD EPYC).", "Together these used 16 vCPU-minutes."]}}